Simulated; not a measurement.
{"material": "amorphous SiO₂/largely crystalline HfO₂ with an oxide layer of 50% Na and 50% Tc, at 10.9×10¹⁴ cations/cm²", "family": "thinner and thicker dipole layers between amorphous silica and largely crystalline hafnia", "design": {"dopant": "Na", "codopant": "Tc", "share": 50, "cations": 12}, "added_cations_1e14_per_cm2": {"Na": 5.44, "Tc": 5.44}, "method": "Learned potentials made this structure. NEP89 quenched the two films, and PET-MAD relaxed them, and then, with every mass set to 25 u, melted the middle of the stack at 5000 K, held it at 3200 K for 4.5 ps, cooled it to 1400 K in 9 ps and then to 100 K, and relaxed it. r²SCAN at 500 eV (PAW, Γ point, dipole correction) then relaxed it for up to 12 steps, towards 0.12 eV/Å. Atoms tagged 0 stayed where the potentials put them, and those tagged 2 moved as one body. The undoped stacks' and crystalline oxides' values were calculated beforehand in the DFT code, with the same PAW files. A threshold shift is the vacuum step of a blank, which is the same stack with a layer of HfO₂, less this stack's. In trials with Tc alone, at eight cations a cell, no chain of bonds joined the silica to the hafnia in 8 of 11 cells. The shift of such a cell is that of two separate faces with the oxide between them, and not of a bonded gate stack. The blank's layer has as many cations as this one. What HSE06 adds to the blank is taken from a blank with eight. No cell was tested for whether bonds still join the silica to the hafnia.", "check_against_measurements": "At this dose the method failed its check. With La, Al and Y, mean shifts from the blank were 0.37 V off, where predicting no shift gives 0.29, though the three came out in the measured order. From the stack with no layer, which wasn't the check's zero, they were 0.20 V off. The measured values were interpolated or scaled from other doses, and the other elements and quantities are unchecked at this one. No measured shift was compared for Na. No measured shift was compared for Tc.", "limits": "There is no silicon channel, gate metal or fixed charge, and the layer was put at the interface by hand. The potentials have no explicit long-range electrostatics. PET-MAD's energies favour large dipoles more than r²SCAN's do, so it probably exaggerates differences between layers. The slab's free faces can set its gap. The melt's height is fixed by an assumed volume for each oxide, which the added thickness mostly repeats.", "note": "This is one small glass. Its step scatters from glass to glass by 0.6 to 1.2 V, depending on the layer, so only the mean of many is a prediction. A state's shares are as the DFT code divides it among the atoms, and another division would give other shares.", "zero_of_the_shifts": "The blank only adds HfO₂ to HfO₂, which should shift nothing, yet its vacuum step lies 0.41 ± 0.05 V from that of the stack with no layer, for an unknown cause. So the zero of these shifts is unsure by about that much, and those from the blank were mostly more negative than the measured ones.", "left_out_of_the_mean_because": "the gap was under 0.2 eV", "r2SCAN": {"vacuum_step_hafnia_less_silica_eV": -0.319, "slab_gap_eV": 0.065, "highest_filled_state_shares": {"O": 0.86, "Si": 0.0, "Hf": 0.0, "Na": 0.03, "Tc": 0.11}, "lowest_empty_state_shares": {"O": 0.52, "Si": 0.01, "Hf": 0.0, "Na": 0.01, "Tc": 0.47}, "threshold_shift_V": -0.381, "largest_force_left_eV_per_angstrom": 0.157, "dopants": {"Na": {"effective_coordination_number": 4.8, "oxygen_bond_angstrom": 2.387, "share_of_its_oxygens_on_Si": 0.08, "share_of_its_oxygens_on_Hf": 0.25}, "Tc": {"effective_coordination_number": 3.85, "oxygen_bond_angstrom": 1.736, "share_of_its_oxygens_on_Si": 0.04, "share_of_its_oxygens_on_Hf": 0.32}}, "Si_O_Si_bridges": 47, "oxygens_on_one_Si": 2, "O_O_bonds": 1}, "structure_from_the_learned_potentials": {"cell_angstrom": [10.5, 10.5, 32.0], "elements": "O O O O O O Si Si O Si Si O Si Si O O O Si O O O O O Si O Si O O O O O O Si O O Si Si Si O Si O O O O Si O O O Si O O Si Si Si O Si O O O Si O Si O O O Si O O O Si O O O Hf O Hf O O Hf O O O O O Hf Hf O O O O O O Hf O Hf O O O O Hf O O O O O O Hf Hf Hf Hf O O Hf O O O Hf Hf O O O Hf O O O Hf Hf Hf O Hf O O O Hf Hf O O Hf O O O O O Hf O O O Na O Na O Na O O O O O Tc O O Tc O O Tc O O Na O Tc O O O Na O Tc Tc O O O Na", "tags": "010010110101110000001111100001100101110110010101000011100010001111111111211221122212122212112112111122211112121122222122212122222121121112112111111111111111111111111111111111111111", "positions_angstrom": [[6.141, 8.973, 7.314], [7.166, 3.403, 16.814], [9.391, 1.949, 9.074], [10.166, 5.298, 6.268], [0.847, 7.723, 9.884], [6.963, 2.756, 8.427], [8.341, 3.194, 9.167], [0.967, 9.985, 12.947], [1.742, 6.793, 5.496], [4.524, 8.756, 10.463], [8.683, 5.002, 6.874], [8.914, 0.379, 11.144], [8.7, 3.574, 12.173], [3.847, 10.223, 14.123], [5.403, 3.307, 6.469], [3.148, 7.397, 7.673], [1.824, 9.548, 7.997], [3.17, 6.574, 6.268], [3.683, 3.306, 8.447], [4.172, 9.455, 9.063], [5.938, 9.148, 11.169], [8.393, 2.198, 13.012], [9.128, 6.991, 11.28], [3.456, 3.341, 10.051], [4.441, 7.129, 10.302], [0.199, 6.823, 6.018], [8.494, 9.266, 6.59], [4.538, 7.1, 5.54], [6.724, 8.22, 5.019], [3.581, 1.805, 10.584], [2.15, 4.108, 13.146], [7.877, 6.436, 6.653], [0.592, 8.653, 8.584], [1.982, 3.876, 10.519], [10.077, 9.801, 9.068], [9.037, 0.416, 9.538], [0.219, 7.346, 11.322], [6.362, 8.991, 12.747], [7.638, 0.006, 8.828], [7.732, 6.373, 11.877], [5.014, 9.109, 13.676], [3.407, 5.007, 6.52], [8.854, 4.558, 8.448], [1.025, 6.031, 11.828], [5.357, 8.448, 5.957], [8.104, 4.999, 12.723], [4.016, 9.436, 6.299], [3.937, 0.94, 13.01], [8.147, 7.855, 5.808], [7.968, 3.675, 6.189], [6.979, 1.038, 6.481], [7.304, 10.127, 7.302], [3.134, 0.648, 11.62], [5.273, 5.744, 9.968], [7.432, 10.162, 13.172], [4.506, 4.257, 7.435], [0.11, 7.644, 7.42], [5.345, 5.358, 8.349], [7.051, 7.503, 12.845], [3.329, 9.028, 7.748], [9.567, 7.525, 5.04], [6.842, 2.643, 6.817], [4.721, 5.235, 13.767], [10.074, 0.152, 13.524], [3.403, 9.55, 11.344], [8.699, 0.599, 12.729], [4.521, 4.445, 10.646], [2.222, 9.712, 13.988], [6.736, 5.982, 10.641], [1.216, 4.438, 11.822], [0.512, 8.56, 12.34], [1.523, 0.614, 11.887], [10.417, 3.607, 26.979], [3.507, 9.389, 21.609], [10.481, 7.866, 22.996], [10.415, 10.297, 25.454], [5.166, 9.179, 25.167], [5.134, 5.359, 21.387], [5.17, 6.738, 22.839], [5.165, 6.457, 24.967], [5.166, 3.927, 25.157], [6.914, 3.608, 26.977], [3.41, 2.589, 23.093], [8.665, 9.182, 25.161], [5.187, 1.491, 22.861], [6.915, 5.046, 25.448], [10.418, 6.413, 26.919], [10.413, 1.164, 26.931], [6.92, 2.622, 23.074], [1.665, 9.177, 25.162], [6.931, 5.329, 23.263], [10.481, 5.306, 23.232], [1.665, 7.705, 26.551], [3.457, 0.075, 23.291], [3.512, 4.017, 21.627], [8.666, 3.932, 25.165], [10.403, 9.396, 19.461], [1.704, 8.011, 21.026], [5.238, 4.949, 17.012], [6.93, 9.294, 21.695], [5.173, 1.206, 24.97], [8.666, 6.46, 24.965], [3.412, 8.853, 26.981], [6.929, 0.078, 23.312], [3.348, 7.878, 23.02], [1.673, 0.011, 21.436], [6.88, 4.082, 21.582], [1.666, 2.458, 26.556], [8.675, 6.708, 22.823], [5.165, 7.706, 26.554], [0.167, 6.571, 18.742], [1.558, 3.507, 17.238], [10.418, 5.044, 25.448], [3.416, 6.411, 26.923], [1.67, 6.454, 24.965], [10.414, 8.855, 26.978], [3.415, 10.292, 25.453], [10.354, 9.388, 21.621], [6.915, 6.414, 26.922], [6.916, 8.856, 26.98], [8.667, 1.212, 24.97], [1.666, 1.465, 22.856], [1.667, 3.925, 25.161], [5.188, 8.155, 21.365], [3.417, 3.605, 26.978], [3.416, 5.043, 25.448], [8.665, 7.71, 26.55], [5.167, 2.46, 26.552], [3.418, 1.163, 26.922], [8.636, 1.478, 22.857], [1.662, 1.205, 24.973], [6.944, 7.835, 23.125], [1.272, 9.561, 16.951], [6.916, 10.298, 25.455], [10.299, 4.0, 21.596], [10.391, 0.079, 23.302], [1.686, 5.528, 21.128], [8.666, 2.459, 26.556], [5.214, 0.134, 21.366], [8.629, 2.846, 21.245], [6.92, 1.165, 26.93], [10.395, 2.587, 23.056], [5.159, 2.874, 21.311], [1.677, 6.72, 22.872], [6.858, 4.052, 19.412], [3.676, 3.242, 15.362], [8.655, 8.114, 21.284], [8.436, 7.412, 19.108], [3.156, 3.925, 19.437], [3.186, 8.177, 16.452], [2.625, 5.851, 15.423], [9.98, 4.78, 17.062], [8.665, 0.115, 21.363], [8.026, 3.417, 10.72], [8.475, 3.075, 16.857], [9.782, 0.928, 17.627], [0.098, 3.739, 19.437], [10.27, 9.8, 17.77], [6.101, 6.581, 18.962], [1.667, 2.932, 21.296], [1.653, 6.73, 19.576], [6.86, 9.329, 19.485], [8.02, 5.828, 17.369], [5.401, 9.763, 18.607], [3.052, 6.908, 18.654], [5.616, 0.885, 18.122], [2.265, 1.225, 16.394], [1.905, 1.432, 18.886], [1.693, 3.116, 18.911], [3.838, 9.569, 19.365], [8.682, 5.361, 21.314], [3.327, 5.313, 23.257], [8.206, 2.178, 18.975], [4.048, 0.191, 15.606], [3.314, 4.637, 14.449], [6.556, 5.204, 18.061], [10.314, 3.689, 12.043], [9.069, 8.79, 17.122], [5.365, 8.803, 17.219], [5.584, 1.92, 15.967]]}, "structure_after_r2SCAN": {"cell_angstrom": [10.5, 10.5, 32.0], "elements": "O O O O O O Si Si O Si Si O Si Si O O O Si O O O O O Si O Si O O O O O O Si O O Si Si Si O Si O O O O Si O O O Si O O Si Si Si O Si O O O Si O Si O O O Si O O O Si O O O Hf O Hf O O Hf O O O O O Hf Hf O O O O O O Hf O Hf O O O O Hf O O O O O O Hf Hf Hf Hf O O Hf O O O Hf Hf O O O Hf O O O Hf Hf Hf O Hf O O O Hf Hf O O Hf O O O O O Hf O O O Na O Na O Na O O O O O Tc O O Tc O O Tc O O Na O Tc O O O Na O Tc Tc O O O Na", "tags": "010010110101110000001111100001100101110110010101000011100010001111111111211221122212122212112112111122211112121122222122212122222121121112112111111111111111111111111111111111111111", "positions_angstrom": [[6.141, 8.973, 7.314], [7.205, 2.613, 17.117], [9.391, 1.949, 9.074], [10.166, 5.298, 6.268], [0.832, 7.712, 9.876], [6.963, 2.756, 8.427], [8.339, 3.192, 9.17], [0.916, 9.977, 12.948], [1.742, 6.793, 5.496], [4.494, 8.756, 10.473], [8.683, 5.002, 6.874], [8.89, 0.377, 11.142], [8.667, 3.571, 12.164], [3.798, 10.169, 14.177], [5.403, 3.307, 6.469], [3.148, 7.397, 7.673], [1.824, 9.548, 7.997], [3.17, 6.574, 6.268], [3.683, 3.306, 8.447], [4.172, 9.455, 9.063], [5.904, 9.148, 11.171], [8.374, 2.197, 12.997], [9.109, 6.978, 11.26], [3.416, 3.344, 10.047], [4.412, 7.129, 10.295], [0.199, 6.823, 6.018], [8.494, 9.266, 6.59], [4.538, 7.1, 5.54], [6.724, 8.22, 5.019], [3.536, 1.828, 10.635], [2.172, 3.978, 13.01], [7.877, 6.436, 6.653], [0.592, 8.653, 8.584], [1.923, 3.894, 10.421], [10.077, 9.801, 9.068], [9.037, 0.415, 9.546], [0.202, 7.327, 11.318], [6.321, 8.986, 12.753], [7.638, 0.006, 8.828], [7.712, 6.374, 11.871], [4.967, 9.077, 13.662], [3.407, 5.007, 6.52], [8.854, 4.558, 8.448], [1.007, 6.01, 11.816], [5.357, 8.448, 5.957], [8.078, 4.998, 12.703], [4.016, 9.436, 6.299], [3.888, 0.889, 13.049], [8.147, 7.855, 5.808], [7.968, 3.675, 6.189], [6.979, 1.038, 6.481], [7.304, 10.127, 7.302], [3.096, 0.641, 11.655], [5.245, 5.745, 9.973], [7.39, 10.161, 13.15], [4.506, 4.257, 7.435], [0.11, 7.644, 7.42], [5.345, 5.358, 8.349], [7.025, 7.502, 12.831], [3.329, 9.028, 7.748], [9.567, 7.525, 5.04], [6.842, 2.643, 6.817], [4.89, 4.573, 13.803], [10.021, 0.133, 13.516], [3.357, 9.549, 11.324], [8.657, 0.597, 12.732], [4.475, 4.456, 10.639], [2.144, 9.719, 14.009], [6.708, 5.985, 10.637], [1.189, 4.414, 11.765], [0.479, 8.55, 12.323], [1.48, 0.599, 11.885], [10.441, 2.87, 27.145], [3.501, 8.609, 21.792], [10.484, 7.13, 23.158], [10.439, 9.56, 25.619], [5.19, 8.442, 25.332], [5.163, 4.604, 21.566], [5.195, 5.987, 23.004], [5.189, 5.72, 25.133], [5.19, 3.19, 25.323], [6.938, 2.871, 27.142], [3.438, 1.841, 23.265], [8.689, 8.445, 25.326], [5.211, 0.739, 23.015], [6.939, 4.309, 25.613], [10.442, 5.676, 27.084], [10.437, 0.427, 27.096], [6.944, 1.87, 23.242], [1.688, 8.44, 25.328], [6.96, 4.594, 23.431], [10.505, 4.567, 23.423], [1.689, 6.968, 26.716], [3.48, -0.676, 23.458], [3.548, 3.259, 21.796], [8.69, 3.195, 25.33], [10.41, 8.796, 19.578], [1.699, 7.239, 21.218], [5.224, 4.067, 17.16], [6.944, 8.549, 21.846], [5.197, 0.469, 25.135], [8.689, 5.722, 25.13], [3.436, 8.116, 27.146], [6.946, -0.672, 23.466], [3.366, 7.124, 23.2], [1.692, -0.743, 21.61], [6.914, 3.335, 21.738], [1.689, 1.721, 26.721], [8.696, 5.973, 22.979], [5.189, 6.969, 26.719], [0.112, 5.867, 18.953], [1.582, 2.749, 17.469], [10.442, 4.307, 25.613], [3.44, 5.674, 27.088], [1.694, 5.717, 25.13], [10.438, 8.117, 27.143], [3.439, 9.554, 25.618], [10.374, 8.639, 21.767], [6.939, 5.677, 27.087], [6.94, 8.118, 27.145], [8.69, 0.475, 25.135], [1.697, 0.712, 23.018], [1.691, 3.188, 25.326], [5.21, 7.403, 21.542], [3.441, 2.868, 27.143], [3.44, 4.306, 25.613], [8.689, 6.972, 26.715], [5.191, 1.723, 26.717], [3.442, 0.426, 27.088], [8.669, 0.737, 23.026], [1.686, 0.468, 25.138], [6.971, 7.1, 23.282], [1.51, 8.418, 17.208], [6.94, 9.56, 25.62], [10.344, 3.259, 21.774], [10.404, -0.672, 23.458], [1.648, 4.749, 21.317], [8.69, 1.722, 26.722], [5.207, -0.617, 21.508], [8.674, 2.104, 21.454], [6.944, 0.428, 27.095], [10.443, 1.847, 23.233], [5.189, 2.116, 21.483], [1.682, 5.968, 23.035], [6.947, 3.279, 19.62], [3.365, 2.852, 15.324], [8.663, 7.377, 21.412], [8.333, 6.684, 19.175], [3.225, 3.108, 19.626], [3.474, 7.111, 16.889], [2.803, 5.566, 15.332], [9.957, 3.9, 17.524], [8.686, -0.61, 21.508], [7.989, 3.412, 10.709], [8.476, 2.158, 17.311], [10.231, 0.025, 17.369], [0.102, 2.868, 19.633], [10.485, 8.905, 17.836], [6.137, 5.745, 19.065], [1.711, 2.14, 21.446], [1.646, 5.954, 19.721], [6.807, 8.72, 19.618], [8.046, 5.026, 17.493], [5.303, 9.207, 18.843], [3.109, 6.016, 18.891], [5.356, 0.376, 18.541], [1.946, 0.518, 16.431], [1.956, 0.632, 19.057], [1.742, 2.313, 19.132], [3.782, 8.755, 19.573], [8.729, 4.614, 21.5], [3.346, 4.566, 23.421], [8.361, 1.234, 19.356], [3.986, 0.077, 15.669], [3.351, 4.258, 14.389], [6.597, 4.336, 18.171], [10.278, 3.684, 11.988], [9.232, 7.959, 17.203], [5.315, 8.433, 17.34], [5.202, 1.749, 16.534]]}, "run_times": ["melt and quench of 2 cells with the learned potential PET-MAD, 64 runs (180 atoms): 3,535 to 6,091 s each on 4 vCPUs (AMD EPYC).", "r²SCAN relaxation, 128 runs (180 atoms): 208 to 1,401 s each on 16 vCPUs (AMD EPYC, Intel Xeon).", "HSE06 single point (180 atoms): 2,008 s on 16 vCPUs (AMD EPYC)."]}